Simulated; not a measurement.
{"series": "Lone atoms going under Al₃Ta(110)", "what_changes": "the guest", "about": "These values are gathered from the members' own records, and the series may have further members that aren't given here. A pair of members is compared in the methods that have both. The methods disagree on it if two put it in opposite orders, each by more than any stated margin, and it's otherwise too close to tell if one is within that margin. Signs are counted likewise. A percentage is null where the mean size is within the margin. Agreement between methods doesn't show that they're right.", "quantities": [{"quantity": "the shallow state's energy over that on the face, in eV", "methods_and_checks": ["Plane-wave PAW DFT in VASP 6.6.1, with its usual datasets at 450 eV. rev-vdW-DF2 made the structures, from the proposals of the learned potential PET-MAD. RPBE, BEEF-vdW and r²SCAN+rVV10 are single points on those, with all lengths scaled to each one's own lattice. The face is an ideal one, in a small cell with no other defect, and energies are electronic unless they say otherwise. The shallow zone is the first 2 to 3 Å under the face, and the deep one the next as many. The values are for one atom going under, while any others stay on the face. Our check against measurements, mostly quoted ones, had only lone atoms in pure metals, with no halogen and only two on a lattice site. It added the interstitials' zero-point energies. For the deepest H's energy against the enthalpy of solution in the bulk, in 14 cases (H), rev-vdW-DF2 was off by a mean 0.11 eV (24% of their mean size), and by 21% in the changes between them, which met our mark. The first figure is 42% in RPBE, 52% in BEEF-vdW and 23% in r²SCAN+rVV10. For the face's state against the deepest, beside the enthalpy of segregation, in 15 cases (C, S, Si and H), rev-vdW-DF2 was off by a mean 0.29 eV (23% of their mean size), and by 56% in the changes between them, which missed our mark. The first figure is 25% in RPBE, 25% in BEEF-vdW and 30% in r²SCAN+rVV10. Those on a lattice site were off by 0.70 eV (50%) and 0.75 eV (79%), against measurements that we had marked beforehand as weak. For the barriers against measured ones, most of which are of diffusion in the bulk and were set beside the inner hop's, in 15 cases (C, H, N and O), rev-vdW-DF2 was off by a mean 0.24 eV (18% of their mean size), and by 34% in the changes between them, which missed our mark. The first figure is 17% in RPBE, 19% in BEEF-vdW and 19% in r²SCAN+rVV10."], "members": [{"member": "H", "note": "The top before the deep state has a minimum on its outer side that lies 0.21 eV under that side's state, so the barrier from there is that much higher.", "rev-vdW-DF2": 0.41, "RPBE": 0.46, "BEEF-vdW": 0.53, "r²SCAN+rVV10": 0.45}, {"member": "B", "note": "The top before the shallow state may be too high, as another route couldn't be settled in DFT. Its proposed saddle didn't converge.", "rev-vdW-DF2": -0.85, "RPBE": -0.82, "BEEF-vdW": -0.78, "r²SCAN+rVV10": -0.79}, {"member": "C", "note": "The top before the deep state has a whole plane of the film shifted sideways by 0.3 Å, so its energy may depend on the slab's size. The top before the deep state may be too high, as another route couldn't be settled in DFT. Its proposed saddle didn't converge.", "rev-vdW-DF2": -0.74, "RPBE": -0.64, "BEEF-vdW": -0.6, "r²SCAN+rVV10": -0.71}, {"member": "N", "note": "The top before the shallow state may be too high, as another route couldn't be settled in DFT. Its proposed saddle didn't converge.", "rev-vdW-DF2": 0.94, "RPBE": 1.17, "BEEF-vdW": 1.21, "r²SCAN+rVV10": 1.13}, {"member": "O", "rev-vdW-DF2": 1.91, "RPBE": 2.14, "BEEF-vdW": 2.15, "r²SCAN+rVV10": 2.19}], "agreement": {"margin": 0.05, "all methods": {"on_each_member's_sign": {"agree": 5, "disagree": 0}, "on_each_pair's_order": {"agree": 10, "disagree": 0}}, "RPBE against rev-vdW-DF2": {"on_each_member's_sign": {"agree": 5, "disagree": 0}, "on_each_pair's_order": {"agree": 10, "disagree": 0}, "mean_difference": 0.128, "mean_absolute_difference_as_percent_of_the_mean_size": 13.2, "mean_absolute_difference_in_changes_between_members_as_percent_of_their_mean_size": 8.1}, "BEEF-vdW against rev-vdW-DF2": {"on_each_member's_sign": {"agree": 5, "disagree": 0}, "on_each_pair's_order": {"agree": 10, "disagree": 0}, "mean_difference": 0.168, "mean_absolute_difference_as_percent_of_the_mean_size": 17.3, "mean_absolute_difference_in_changes_between_members_as_percent_of_their_mean_size": 7.2}, "r²SCAN+rVV10 against rev-vdW-DF2": {"on_each_member's_sign": {"agree": 5, "disagree": 0}, "on_each_pair's_order": {"agree": 10, "disagree": 0}, "mean_difference": 0.12, "mean_absolute_difference_as_percent_of_the_mean_size": 12.4, "mean_absolute_difference_in_changes_between_members_as_percent_of_their_mean_size": 9.0}}}, {"quantity": "the deep state's energy over that on the face, in eV", "methods_and_checks": ["Plane-wave PAW DFT in VASP 6.6.1, with its usual datasets at 450 eV. rev-vdW-DF2 made the structures, from the proposals of the learned potential PET-MAD. RPBE, BEEF-vdW and r²SCAN+rVV10 are single points on those, with all lengths scaled to each one's own lattice. The face is an ideal one, in a small cell with no other defect, and energies are electronic unless they say otherwise. The shallow zone is the first 2 to 3 Å under the face, and the deep one the next as many. The values are for one atom going under, while any others stay on the face. Our check against measurements, mostly quoted ones, had only lone atoms in pure metals, with no halogen and only two on a lattice site. It added the interstitials' zero-point energies. For the deepest H's energy against the enthalpy of solution in the bulk, in 14 cases (H), rev-vdW-DF2 was off by a mean 0.11 eV (24% of their mean size), and by 21% in the changes between them, which met our mark. The first figure is 42% in RPBE, 52% in BEEF-vdW and 23% in r²SCAN+rVV10. For the face's state against the deepest, beside the enthalpy of segregation, in 15 cases (C, S, Si and H), rev-vdW-DF2 was off by a mean 0.29 eV (23% of their mean size), and by 56% in the changes between them, which missed our mark. The first figure is 25% in RPBE, 25% in BEEF-vdW and 30% in r²SCAN+rVV10. Those on a lattice site were off by 0.70 eV (50%) and 0.75 eV (79%), against measurements that we had marked beforehand as weak. For the barriers against measured ones, most of which are of diffusion in the bulk and were set beside the inner hop's, in 15 cases (C, H, N and O), rev-vdW-DF2 was off by a mean 0.24 eV (18% of their mean size), and by 34% in the changes between them, which missed our mark. The first figure is 17% in RPBE, 19% in BEEF-vdW and 19% in r²SCAN+rVV10."], "members": [{"member": "H", "note": "The top before the deep state has a minimum on its outer side that lies 0.21 eV under that side's state, so the barrier from there is that much higher.", "rev-vdW-DF2": 0.43, "RPBE": 0.47, "BEEF-vdW": 0.55, "r²SCAN+rVV10": 0.47}, {"member": "B", "note": "The top before the shallow state may be too high, as another route couldn't be settled in DFT. Its proposed saddle didn't converge.", "rev-vdW-DF2": -0.4, "RPBE": -0.38, "BEEF-vdW": -0.33, "r²SCAN+rVV10": -0.3}, {"member": "C", "note": "The top before the deep state has a whole plane of the film shifted sideways by 0.3 Å, so its energy may depend on the slab's size. The top before the deep state may be too high, as another route couldn't be settled in DFT. Its proposed saddle didn't converge.", "rev-vdW-DF2": -0.41, "RPBE": -0.32, "BEEF-vdW": -0.27, "r²SCAN+rVV10": -0.35}, {"member": "N", "note": "The top before the shallow state may be too high, as another route couldn't be settled in DFT. Its proposed saddle didn't converge.", "rev-vdW-DF2": 1.13, "RPBE": 1.36, "BEEF-vdW": 1.37, "r²SCAN+rVV10": 1.26}, {"member": "O", "rev-vdW-DF2": 2.11, "RPBE": 2.33, "BEEF-vdW": 2.34, "r²SCAN+rVV10": 2.33}, {"member": "Si", "note": "The state on the face isn't the lowest that was found. A structure with one of the film's atoms moved by over 1.5 Å lies 0.14 eV lower, in rev-vdW-DF2 on the structures' mesh, and such structures weren't sought for themselves. The deep state isn't the lowest that was found. A structure with one of the film's atoms moved by over 1.5 Å lies 2.77 eV lower, in rev-vdW-DF2 on the structures' mesh, and such structures weren't sought for themselves. The top before the deep state has a minimum on its outer side that lies 0.18 eV under that side's state, so the barrier from there is that much higher.", "rev-vdW-DF2": 2.62, "RPBE": 2.64, "BEEF-vdW": 2.57, "r²SCAN+rVV10": 2.67}, {"member": "P", "note": "The deep state isn't the lowest that was found. A structure with one of the film's atoms moved by over 1.5 Å lies 2.95 eV lower, in rev-vdW-DF2 on the structures' mesh, and such structures weren't sought for themselves.", "rev-vdW-DF2": 4.28, "RPBE": 4.35, "BEEF-vdW": 4.54, "r²SCAN+rVV10": 4.76}, {"member": "S", "note": "The deep state isn't the lowest that was found. A structure with one of the film's atoms moved by over 1.5 Å lies 1.97 eV lower, in rev-vdW-DF2 on the structures' mesh, and such structures weren't sought for themselves.", "rev-vdW-DF2": 5.32, "RPBE": 5.48, "BEEF-vdW": 5.65, "r²SCAN+rVV10": 5.9}, {"member": "Cl", "note": "The deep state isn't the lowest that was found. A structure with one of the film's atoms moved by over 1.5 Å lies 1.64 eV lower, in rev-vdW-DF2 on the structures' mesh, and such structures weren't sought for themselves. The top before the deep state is mainly a motion of other atoms than the one that goes in, so its prefactors are rough.", "rev-vdW-DF2": 6.71, "RPBE": 7.05, "BEEF-vdW": 7.16, "r²SCAN+rVV10": 7.47}], "agreement": {"margin": 0.05, "all methods": {"on_each_member's_sign": {"agree": 9, "disagree": 0}, "on_each_pair's_order": {"agree": 35, "disagree": 0, "too_close_to_tell": 1}}, "RPBE against rev-vdW-DF2": {"on_each_member's_sign": {"agree": 9, "disagree": 0}, "on_each_pair's_order": {"agree": 35, "disagree": 0, "too_close_to_tell": 1}, "mean_difference": 0.132, "mean_absolute_difference_as_percent_of_the_mean_size": 5.1, "mean_absolute_difference_in_changes_between_members_as_percent_of_their_mean_size": 4.3}, "BEEF-vdW against rev-vdW-DF2": {"on_each_member's_sign": {"agree": 9, "disagree": 0}, "on_each_pair's_order": {"agree": 35, "disagree": 0, "too_close_to_tell": 1}, "mean_difference": 0.199, "mean_absolute_difference_as_percent_of_the_mean_size": 8.1, "mean_absolute_difference_in_changes_between_members_as_percent_of_their_mean_size": 5.8}, "r²SCAN+rVV10 against rev-vdW-DF2": {"on_each_member's_sign": {"agree": 9, "disagree": 0}, "on_each_pair's_order": {"agree": 35, "disagree": 0, "too_close_to_tell": 1}, "mean_difference": 0.269, "mean_absolute_difference_as_percent_of_the_mean_size": 10.3, "mean_absolute_difference_in_changes_between_members_as_percent_of_their_mean_size": 9.9}}}, {"quantity": "the barrier from the face to the shallow state, in eV", "methods_and_checks": ["Plane-wave PAW DFT in VASP 6.6.1, with its usual datasets at 450 eV. rev-vdW-DF2 made the structures, from the proposals of the learned potential PET-MAD. RPBE, BEEF-vdW and r²SCAN+rVV10 are single points on those, with all lengths scaled to each one's own lattice. The face is an ideal one, in a small cell with no other defect, and energies are electronic unless they say otherwise. The shallow zone is the first 2 to 3 Å under the face, and the deep one the next as many. The values are for one atom going under, while any others stay on the face. Our check against measurements, mostly quoted ones, had only lone atoms in pure metals, with no halogen and only two on a lattice site. It added the interstitials' zero-point energies. For the deepest H's energy against the enthalpy of solution in the bulk, in 14 cases (H), rev-vdW-DF2 was off by a mean 0.11 eV (24% of their mean size), and by 21% in the changes between them, which met our mark. The first figure is 42% in RPBE, 52% in BEEF-vdW and 23% in r²SCAN+rVV10. For the face's state against the deepest, beside the enthalpy of segregation, in 15 cases (C, S, Si and H), rev-vdW-DF2 was off by a mean 0.29 eV (23% of their mean size), and by 56% in the changes between them, which missed our mark. The first figure is 25% in RPBE, 25% in BEEF-vdW and 30% in r²SCAN+rVV10. Those on a lattice site were off by 0.70 eV (50%) and 0.75 eV (79%), against measurements that we had marked beforehand as weak. For the barriers against measured ones, most of which are of diffusion in the bulk and were set beside the inner hop's, in 15 cases (C, H, N and O), rev-vdW-DF2 was off by a mean 0.24 eV (18% of their mean size), and by 34% in the changes between them, which missed our mark. The first figure is 17% in RPBE, 19% in BEEF-vdW and 19% in r²SCAN+rVV10."], "members": [{"member": "H", "note": "The top before the deep state has a minimum on its outer side that lies 0.21 eV under that side's state, so the barrier from there is that much higher.", "rev-vdW-DF2": 0.66, "RPBE": 0.73, "BEEF-vdW": 0.79, "r²SCAN+rVV10": 0.77}, {"member": "B", "note": "The top before the shallow state may be too high, as another route couldn't be settled in DFT. Its proposed saddle didn't converge.", "rev-vdW-DF2": 0.4, "RPBE": 0.51, "BEEF-vdW": 0.46, "r²SCAN+rVV10": 0.53}, {"member": "C", "note": "The top before the deep state has a whole plane of the film shifted sideways by 0.3 Å, so its energy may depend on the slab's size. The top before the deep state may be too high, as another route couldn't be settled in DFT. Its proposed saddle didn't converge.", "rev-vdW-DF2": 1.04, "RPBE": 1.19, "BEEF-vdW": 1.17, "r²SCAN+rVV10": 1.17}, {"member": "N", "note": "The top before the shallow state may be too high, as another route couldn't be settled in DFT. Its proposed saddle didn't converge.", "rev-vdW-DF2": 1.74, "RPBE": 1.94, "BEEF-vdW": 1.94, "r²SCAN+rVV10": 1.94}, {"member": "O", "rev-vdW-DF2": 2.52, "RPBE": 2.75, "BEEF-vdW": 2.75, "r²SCAN+rVV10": 2.92}], "agreement": {"margin": 0.05, "all methods": {"on_each_member's_sign": {"agree": 5, "disagree": 0}, "on_each_pair's_order": {"agree": 10, "disagree": 0}}, "RPBE against rev-vdW-DF2": {"on_each_member's_sign": {"agree": 5, "disagree": 0}, "on_each_pair's_order": {"agree": 10, "disagree": 0}, "mean_difference": 0.152, "mean_absolute_difference_as_percent_of_the_mean_size": 11.9, "mean_absolute_difference_in_changes_between_members_as_percent_of_their_mean_size": 7.7}, "BEEF-vdW against rev-vdW-DF2": {"on_each_member's_sign": {"agree": 5, "disagree": 0}, "on_each_pair's_order": {"agree": 10, "disagree": 0}, "mean_difference": 0.15, "mean_absolute_difference_as_percent_of_the_mean_size": 11.8, "mean_absolute_difference_in_changes_between_members_as_percent_of_their_mean_size": 7.7}, "r²SCAN+rVV10 against rev-vdW-DF2": {"on_each_member's_sign": {"agree": 5, "disagree": 0}, "on_each_pair's_order": {"agree": 10, "disagree": 0}, "mean_difference": 0.194, "mean_absolute_difference_as_percent_of_the_mean_size": 15.3, "mean_absolute_difference_in_changes_between_members_as_percent_of_their_mean_size": 12.2}}}, {"quantity": "the barrier from the shallow state to the deep state, in eV", "methods_and_checks": ["Plane-wave PAW DFT in VASP 6.6.1, with its usual datasets at 450 eV. rev-vdW-DF2 made the structures, from the proposals of the learned potential PET-MAD. RPBE, BEEF-vdW and r²SCAN+rVV10 are single points on those, with all lengths scaled to each one's own lattice. The face is an ideal one, in a small cell with no other defect, and energies are electronic unless they say otherwise. The shallow zone is the first 2 to 3 Å under the face, and the deep one the next as many. The values are for one atom going under, while any others stay on the face. Our check against measurements, mostly quoted ones, had only lone atoms in pure metals, with no halogen and only two on a lattice site. It added the interstitials' zero-point energies. For the deepest H's energy against the enthalpy of solution in the bulk, in 14 cases (H), rev-vdW-DF2 was off by a mean 0.11 eV (24% of their mean size), and by 21% in the changes between them, which met our mark. The first figure is 42% in RPBE, 52% in BEEF-vdW and 23% in r²SCAN+rVV10. For the face's state against the deepest, beside the enthalpy of segregation, in 15 cases (C, S, Si and H), rev-vdW-DF2 was off by a mean 0.29 eV (23% of their mean size), and by 56% in the changes between them, which missed our mark. The first figure is 25% in RPBE, 25% in BEEF-vdW and 30% in r²SCAN+rVV10. Those on a lattice site were off by 0.70 eV (50%) and 0.75 eV (79%), against measurements that we had marked beforehand as weak. For the barriers against measured ones, most of which are of diffusion in the bulk and were set beside the inner hop's, in 15 cases (C, H, N and O), rev-vdW-DF2 was off by a mean 0.24 eV (18% of their mean size), and by 34% in the changes between them, which missed our mark. The first figure is 17% in RPBE, 19% in BEEF-vdW and 19% in r²SCAN+rVV10."], "members": [{"member": "B", "note": "The top before the shallow state may be too high, as another route couldn't be settled in DFT. Its proposed saddle didn't converge.", "rev-vdW-DF2": 2.65, "RPBE": 2.64, "BEEF-vdW": 2.65, "r²SCAN+rVV10": 2.87}, {"member": "C", "note": "The top before the deep state has a whole plane of the film shifted sideways by 0.3 Å, so its energy may depend on the slab's size. The top before the deep state may be too high, as another route couldn't be settled in DFT. Its proposed saddle didn't converge.", "rev-vdW-DF2": 2.49, "RPBE": 2.49, "BEEF-vdW": 2.48, "r²SCAN+rVV10": 2.67}, {"member": "N", "note": "The top before the shallow state may be too high, as another route couldn't be settled in DFT. Its proposed saddle didn't converge.", "rev-vdW-DF2": 1.26, "RPBE": 1.22, "BEEF-vdW": 1.18, "r²SCAN+rVV10": 1.32}], "agreement": {"margin": 0.05, "all methods": {"on_each_member's_sign": {"agree": 3, "disagree": 0}, "on_each_pair's_order": {"agree": 3, "disagree": 0}}, "RPBE against rev-vdW-DF2": {"on_each_member's_sign": {"agree": 3, "disagree": 0}, "on_each_pair's_order": {"agree": 3, "disagree": 0}, "mean_difference": -0.0167, "mean_absolute_difference_as_percent_of_the_mean_size": 0.8, "mean_absolute_difference_in_changes_between_members_as_percent_of_their_mean_size": 2.9}, "BEEF-vdW against rev-vdW-DF2": {"on_each_member's_sign": {"agree": 3, "disagree": 0}, "on_each_pair's_order": {"agree": 3, "disagree": 0}, "mean_difference": -0.03, "mean_absolute_difference_as_percent_of_the_mean_size": 1.4, "mean_absolute_difference_in_changes_between_members_as_percent_of_their_mean_size": 5.8}, "r²SCAN+rVV10 against rev-vdW-DF2": {"on_each_member's_sign": {"agree": 3, "disagree": 0}, "on_each_pair's_order": {"agree": 3, "disagree": 0}, "mean_difference": 0.153, "mean_absolute_difference_as_percent_of_the_mean_size": 7.2, "mean_absolute_difference_in_changes_between_members_as_percent_of_their_mean_size": 11.5}}}, {"quantity": "the barrier from the face to the deep state, in eV", "methods_and_checks": ["Plane-wave PAW DFT in VASP 6.6.1, with its usual datasets at 450 eV. rev-vdW-DF2 made the structures, from the proposals of the learned potential PET-MAD. RPBE, BEEF-vdW and r²SCAN+rVV10 are single points on those, with all lengths scaled to each one's own lattice. The face is an ideal one, in a small cell with no other defect, and energies are electronic unless they say otherwise. The shallow zone is the first 2 to 3 Å under the face, and the deep one the next as many. The values are for one atom going under, while any others stay on the face. Our check against measurements, mostly quoted ones, had only lone atoms in pure metals, with no halogen and only two on a lattice site. It added the interstitials' zero-point energies. For the deepest H's energy against the enthalpy of solution in the bulk, in 14 cases (H), rev-vdW-DF2 was off by a mean 0.11 eV (24% of their mean size), and by 21% in the changes between them, which met our mark. The first figure is 42% in RPBE, 52% in BEEF-vdW and 23% in r²SCAN+rVV10. For the face's state against the deepest, beside the enthalpy of segregation, in 15 cases (C, S, Si and H), rev-vdW-DF2 was off by a mean 0.29 eV (23% of their mean size), and by 56% in the changes between them, which missed our mark. The first figure is 25% in RPBE, 25% in BEEF-vdW and 30% in r²SCAN+rVV10. Those on a lattice site were off by 0.70 eV (50%) and 0.75 eV (79%), against measurements that we had marked beforehand as weak. For the barriers against measured ones, most of which are of diffusion in the bulk and were set beside the inner hop's, in 15 cases (C, H, N and O), rev-vdW-DF2 was off by a mean 0.24 eV (18% of their mean size), and by 34% in the changes between them, which missed our mark. The first figure is 17% in RPBE, 19% in BEEF-vdW and 19% in r²SCAN+rVV10."], "members": [{"member": "Si", "note": "The state on the face isn't the lowest that was found. A structure with one of the film's atoms moved by over 1.5 Å lies 0.14 eV lower, in rev-vdW-DF2 on the structures' mesh, and such structures weren't sought for themselves. The deep state isn't the lowest that was found. A structure with one of the film's atoms moved by over 1.5 Å lies 2.77 eV lower, in rev-vdW-DF2 on the structures' mesh, and such structures weren't sought for themselves. The top before the deep state has a minimum on its outer side that lies 0.18 eV under that side's state, so the barrier from there is that much higher.", "rev-vdW-DF2": 2.97, "RPBE": 3.01, "BEEF-vdW": 3.01, "r²SCAN+rVV10": 3.24}, {"member": "P", "note": "The deep state isn't the lowest that was found. A structure with one of the film's atoms moved by over 1.5 Å lies 2.95 eV lower, in rev-vdW-DF2 on the structures' mesh, and such structures weren't sought for themselves.", "rev-vdW-DF2": 4.55, "RPBE": 4.67, "BEEF-vdW": 4.84, "r²SCAN+rVV10": 5.18}, {"member": "S", "note": "The deep state isn't the lowest that was found. A structure with one of the film's atoms moved by over 1.5 Å lies 1.97 eV lower, in rev-vdW-DF2 on the structures' mesh, and such structures weren't sought for themselves.", "rev-vdW-DF2": 6.0, "RPBE": 6.16, "BEEF-vdW": 6.32, "r²SCAN+rVV10": 6.73}, {"member": "Cl", "note": "The deep state isn't the lowest that was found. A structure with one of the film's atoms moved by over 1.5 Å lies 1.64 eV lower, in rev-vdW-DF2 on the structures' mesh, and such structures weren't sought for themselves. The top before the deep state is mainly a motion of other atoms than the one that goes in, so its prefactors are rough.", "rev-vdW-DF2": 6.81, "RPBE": 7.16, "BEEF-vdW": 7.28, "r²SCAN+rVV10": 7.62}], "agreement": {"margin": 0.05, "all methods": {"on_each_member's_sign": {"agree": 4, "disagree": 0}, "on_each_pair's_order": {"agree": 6, "disagree": 0}}, "RPBE against rev-vdW-DF2": {"on_each_member's_sign": {"agree": 4, "disagree": 0}, "on_each_pair's_order": {"agree": 6, "disagree": 0}, "mean_difference": 0.168, "mean_absolute_difference_as_percent_of_the_mean_size": 3.3, "mean_absolute_difference_in_changes_between_members_as_percent_of_their_mean_size": 7.5}, "BEEF-vdW against rev-vdW-DF2": {"on_each_member's_sign": {"agree": 4, "disagree": 0}, "on_each_pair's_order": {"agree": 6, "disagree": 0}, "mean_difference": 0.28, "mean_absolute_difference_as_percent_of_the_mean_size": 5.5, "mean_absolute_difference_in_changes_between_members_as_percent_of_their_mean_size": 10.2}, "r²SCAN+rVV10 against rev-vdW-DF2": {"on_each_member's_sign": {"agree": 4, "disagree": 0}, "on_each_pair's_order": {"agree": 6, "disagree": 0}, "mean_difference": 0.61, "mean_absolute_difference_as_percent_of_the_mean_size": 12.0, "mean_absolute_difference_in_changes_between_members_as_percent_of_their_mean_size": 13.3}}}]}